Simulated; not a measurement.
{"material": "amorphous Zr₀.₈Dy₀.₂O₁.₉ on GaN", "family": "amorphous insulators on GaN and silicon carbide", "design": {"channel": "GaN", "host": "Zr", "guest": "Dy", "share": 0.2, "nitrogen": 0}, "what": "one cell of amorphous Zr₀.₈Dy₀.₂O₁.₉", "formula": "Dy6Zr24O57", "method": "Quenched from the melt with the learned potential PET-MAD, which also gave the vibrations, and relaxed with its cell in r²SCAN (our DFT code). The gap with vibrations is from one snapshot, so its difference from the gap at rest is noisy. A gap is at Γ. It passes over one filled level for every 20 anions, and up to as many empty ones that are spread over fewer than ten atoms. The optical permittivity is from r²SCAN in VASP.", "check_against_measurements": {"summary": "Barriers for holes were compared with 18 photoemission values from three groups, mostly of simple oxides on GaN. A change of insulator within one group's values was 0.63 eV off, against 1.03 eV for predicting no change, but among the metal oxides alone it was hardly better than predicting no change. Barriers for electrons failed the same check (1.6 eV off, no better than no change), and oxynitrides, the interface's own dipole and the other properties are unchecked.", "properties": {"barrier for holes": {"bar": "missed, with an error in a change of 0.63 eV, where 0.5 was allowed and predicting no change gives 1.03", "least_change_taken_as_resolved": "0.65 eV"}}, "failed": {"barrier for electrons": "an error in a change of 1.63 eV, against a bar of 0.50 and 1.60 for predicting no change"}}, "known_limit": "Against 12 measured cases on GaN and SiC, ten of this method's conduction edges were within about 0.8 eV, as often high as low. MgO's was about 3 eV too low, and that of an oxide of Al and Ti 1.5 eV too high. So a change in the barrier for electrons between insulators was no better than predicting none. Where our DFT code holds a lanthanide's 4f shell in the core, it uses pslibrary's PAW files with an added f projector. That projector was set by agreement with VASP, so a repeat in VASP isn't wholly independent.", "caveats": ["The learned potential treated Dy as Y. DFT has Dy with its 4f shell in the core, so the edges leave out any 4f levels.", "By our own rule, a cell is partly crystallised if its cations' strongest Bragg peak is over half a perfect crystal's. Glassy ones have 0.15 to 0.4 of it, and some lie between.", "The hybrid's gaps of these glasses can miss those of real films by about 2 eV either way. Silica's is 9.9 eV against a measured 8.9 (Afanas'ev and Stesmans, 2000), and MgO's barriers on GaN are 2.3 eV for holes and 0.1 for electrons, against a measured 1.2 and 2.8 (Supardan and colleagues, 2019)."], "quench_ps": 14.1, "partly_crystallised": true, "density_g_cm3": 6.022, "optical_permittivity_zz": 4.469, "gap_ev": {"r2scan": 4.476, "hse06": 5.575, "dielectric_dependent_pbe0": 6.09, "dielectric_dependent_pbe0_with_vibrations": 5.79}, "cations": {"Dy": {"anions_around": 7.333, "median_bond_angstrom": 2.308}, "Zr": {"anions_around": 6.5, "median_bond_angstrom": 2.137}}, "largest_force_left_ev_angstrom": 0.042, "structure_from_learned_potential": {"lattice_angstrom": [[10.379, 0.0, 0.0], [0.0, 10.379, 0.0], [0.0, 0.0, 10.379]], "sites_fractional": [["O", 0.5303, 0.2671, 0.0055], ["O", 0.8283, 0.9981, 0.7609], ["Zr", 0.1958, 0.8679, 0.4031], ["O", 0.0557, 0.226, 0.5286], ["Zr", 0.6945, 0.8535, 0.4223], ["O", 0.2702, 0.1922, 0.0267], ["Zr", 0.4166, 0.1143, 0.9084], ["O", 0.7898, 0.4627, 0.3189], ["O", 0.1072, 0.9596, 0.7448], ["Zr", 0.6778, 0.3802, 0.9062], ["O", 0.7965, 0.2578, 0.7733], ["O", 0.0526, 0.9733, 0.5058], ["Zr", 0.644, 0.3261, 0.3762], ["O", 0.2535, 0.9146, 0.073], ["Dy", 0.3995, 0.8324, 0.669], ["O", 0.5935, 0.7464, 0.1021], ["O", 0.7664, 0.5512, 0.8211], ["O", 0.2731, 0.7094, 0.808], ["O", 0.3033, 0.9813, 0.555], ["O", 0.3419, 0.662, 0.1199], ["O", 0.3127, 0.2258, 0.5081], ["O", 0.8279, 0.7454, 0.2573], ["O", 0.0578, 0.7252, 0.0334], ["O", 0.5414, 0.4313, 0.5013], ["O", 0.0438, 0.4871, 0.2799], ["Dy", 0.1837, 0.3589, 0.3968], ["Zr", 0.9355, 0.1198, 0.3958], ["Zr", 0.943, 0.8828, 0.652], ["Zr", 0.1822, 0.589, 0.6769], ["O", 0.5707, 0.7284, 0.7506], ["O", 0.5703, 0.9284, 0.5522], ["O", 0.2984, 0.4435, 0.9408], ["Dy", 0.9162, 0.3587, 0.1647], ["O", 0.823, 0.7603, 0.9547], ["O", 0.8424, 0.7549, 0.5445], ["O", 0.5723, 0.4097, 0.7481], ["Zr", 0.4215, 0.8368, 0.1511], ["Zr", 0.162, 0.5931, 0.1616], ["Zr", 0.1831, 0.1145, 0.6381], ["O", 0.1101, 0.7283, 0.3013], ["Zr", 0.9437, 0.5993, 0.9132], ["Dy", 0.4409, 0.0608, 0.4052], ["O", 0.5562, 0.4541, 0.2357], ["O", 0.8307, 0.4884, 0.5754], ["O", 0.5263, 0.2092, 0.2664], ["O", 0.0556, 0.4738, 0.0281], ["O", 0.2792, 0.4328, 0.2213], ["O", 0.5036, 0.0057, 0.0501], ["Dy", 0.6503, 0.5713, 0.6151], ["O", 0.3856, 0.8447, 0.3375], ["O", 0.7885, 0.1955, 0.2738], ["Zr", 0.1723, 0.8513, 0.8969], ["O", 0.0454, 0.4653, 0.7861], ["O", 0.0295, 0.9789, 0.99], ["Zr", 0.647, 0.1154, 0.1387], ["O", 0.343, 0.953, 0.8318], ["O", 0.2243, 0.7357, 0.552], ["O", 0.5453, 0.1448, 0.7617], ["O", 0.6206, 0.9661, 0.2804], ["O", 0.0589, 0.2257, 0.277], ["O", 0.7737, 0.2435, 0.0204], ["O", 0.024, 0.222, 0.0285], ["O", 0.3179, 0.4673, 0.6365], ["Zr", 0.1537, 0.3238, 0.9106], ["O", 0.6318, 0.6708, 0.4053], ["Zr", 0.6469, 0.6861, 0.9185], ["O", 0.0742, 0.4863, 0.5357], ["Zr", 0.7033, 0.1146, 0.6396], ["O", 0.0153, 0.7266, 0.7682], ["Zr", 0.419, 0.4183, 0.0876], ["O", 0.9855, 0.9838, 0.2478], ["O", 0.2953, 0.2236, 0.7692], ["O", 0.8121, 0.2412, 0.5206], ["O", 0.2434, 0.043, 0.3016], ["Zr", 0.9072, 0.8582, 0.1124], ["Zr", 0.1407, 0.0817, 0.1419], ["Zr", 0.9412, 0.3501, 0.6421], ["Zr", 0.6789, 0.5982, 0.2171], ["O", 0.0418, 0.2076, 0.7774], ["Dy", 0.9315, 0.6008, 0.4168], ["O", 0.5575, 0.5235, 0.9839], ["O", 0.811, 0.9982, 0.5063], ["O", 0.5696, 0.1924, 0.5179], ["O", 0.7892, 0.0015, 0.0488], ["Zr", 0.4431, 0.3148, 0.6379], ["O", 0.7982, 0.5176, 0.06], ["Zr", 0.8945, 0.1213, 0.9127]]}, "structure_after_r2scan": {"lattice_angstrom": [[10.45, 0.079, 0.101], [0.079, 10.336, 0.076], [0.101, 0.076, 10.409]], "sites_fractional": [["O", 0.519, 0.2627, 0.0155], ["O", 0.8335, 0.0039, 0.7597], ["Zr", 0.2005, 0.8657, 0.4043], ["O", 0.0534, 0.2242, 0.5287], ["Zr", 0.699, 0.8583, 0.4253], ["O", 0.2592, 0.1756, 0.0175], ["Zr", 0.4149, 0.1122, 0.9125], ["O", 0.7903, 0.4633, 0.3267], ["O", 0.1125, 0.9563, 0.7418], ["Zr", 0.6516, 0.3534, 0.8855], ["O", 0.8002, 0.2593, 0.7673], ["O", 0.0519, 0.9695, 0.502], ["Zr", 0.6443, 0.3266, 0.3769], ["O", 0.2481, 0.9056, 0.0729], ["Dy", 0.4014, 0.8272, 0.6709], ["O", 0.5922, 0.7398, 0.1001], ["O", 0.7717, 0.5337, 0.8333], ["O", 0.2692, 0.7048, 0.8081], ["O", 0.3039, 0.9785, 0.5533], ["O", 0.3439, 0.6497, 0.1124], ["O", 0.3124, 0.2265, 0.5041], ["O", 0.8265, 0.7572, 0.2639], ["O", 0.0547, 0.7253, 0.0342], ["O", 0.5395, 0.4345, 0.4962], ["O", 0.0394, 0.4875, 0.2776], ["Dy", 0.1784, 0.3563, 0.3941], ["Zr", 0.9344, 0.1202, 0.3936], ["Zr", 0.9448, 0.8827, 0.6534], ["Zr", 0.1784, 0.5914, 0.6754], ["O", 0.573, 0.7219, 0.7538], ["O", 0.5652, 0.9232, 0.551], ["O", 0.3052, 0.4269, 0.9432], ["Dy", 0.9117, 0.3635, 0.1638], ["O", 0.8228, 0.7656, 0.9433], ["O", 0.8446, 0.7582, 0.548], ["O", 0.5598, 0.4242, 0.7362], ["Zr", 0.4182, 0.8312, 0.1436], ["Zr", 0.1579, 0.594, 0.1621], ["Zr", 0.1849, 0.1148, 0.6368], ["O", 0.1152, 0.7259, 0.3053], ["Zr", 0.9424, 0.5965, 0.9147], ["Dy", 0.4424, 0.0592, 0.4045], ["O", 0.5634, 0.4578, 0.2346], ["O", 0.8322, 0.4931, 0.58], ["O", 0.5261, 0.2125, 0.2717], ["O", 0.0594, 0.4718, 0.0271], ["O", 0.2773, 0.4343, 0.2241], ["O", 0.5003, 0.0045, 0.0569], ["Dy", 0.6487, 0.5753, 0.6096], ["O", 0.3888, 0.8438, 0.3286], ["O", 0.7879, 0.1975, 0.2711], ["Zr", 0.1717, 0.8496, 0.8969], ["O", 0.0471, 0.4636, 0.7856], ["O", 0.0261, 0.9779, 0.987], ["Zr", 0.6445, 0.1195, 0.141], ["O", 0.351, 0.9478, 0.8345], ["O", 0.2342, 0.7337, 0.5512], ["O", 0.562, 0.1688, 0.7821], ["O", 0.6267, 0.973, 0.285], ["O", 0.0568, 0.2269, 0.2758], ["O", 0.7696, 0.2516, 0.0169], ["O", 0.0188, 0.2225, 0.0304], ["O", 0.3108, 0.4652, 0.6362], ["Zr", 0.1539, 0.3223, 0.9119], ["O", 0.6363, 0.6748, 0.4117], ["Zr", 0.6538, 0.6755, 0.9185], ["O", 0.0738, 0.4886, 0.5334], ["Zr", 0.7103, 0.1234, 0.6406], ["O", 0.0159, 0.7246, 0.7658], ["Zr", 0.4221, 0.4332, 0.0937], ["O", 0.9789, 0.9852, 0.2429], ["O", 0.3006, 0.2156, 0.7634], ["O", 0.8118, 0.2474, 0.5177], ["O", 0.2413, 0.0413, 0.2997], ["Zr", 0.9003, 0.8577, 0.106], ["Zr", 0.1344, 0.0769, 0.143], ["Zr", 0.944, 0.3541, 0.6431], ["Zr", 0.6852, 0.6046, 0.2249], ["O", 0.0461, 0.2076, 0.7791], ["Dy", 0.9302, 0.6028, 0.4178], ["O", 0.5682, 0.5107, 0.981], ["O", 0.8095, 0.0028, 0.5084], ["O", 0.5683, 0.1896, 0.5236], ["O", 0.7863, 0.0059, 0.0462], ["Zr", 0.4379, 0.3184, 0.6323], ["O", 0.8154, 0.5511, 0.0809], ["Zr", 0.8956, 0.1252, 0.9138]]}, "run_times": ["r²SCAN and HSE06 on the channel's crystal in our DFT code (4 atoms): 11 s on 16 vCPUs (Intel Xeon).", "melt, quench and vibrations of the glass with PET-MAD, 6 runs (87 atoms): 857 to 2,019 s each on 4 vCPUs (AMD EPYC, Intel Xeon).", "r²SCAN relaxation of the glass in our DFT code, 6 runs (87 atoms): 115 to 360 s each on 16 vCPUs (AMD EPYC, Intel Xeon).", "levels of the glass in our DFT code, once with HSE06 and twice with dielectric-dependent PBE0, 6 runs (87 atoms): 137 to 393 s each on 16 vCPUs (AMD EPYC, Intel Xeon).", "melt and quench of the insulator on the channel with PET-MAD, 10 runs (293 atoms): 800 to 1,770 s each on 16 vCPUs (AMD EPYC, Intel Xeon).", "r²SCAN relaxation of the stack in our DFT code, 10 runs (383 atoms): 361 to 1,675 s each on 16 vCPUs (AMD EPYC, Intel Xeon)."]}